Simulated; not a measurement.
{"formula": "PtC10N2H10Cl4", "space_group": "C2/m", "property": "refractive index and optical absorption", "method": {"name": "r²SCAN+rVV10 by independent particles, moved to HSE06's gap, without excitons, local fields, phonons or spin–orbit coupling", "program": "dft", "known_error": "In our tests on three crystals of molecules or rare-gas atoms the refractive index was 6 to 9% too high, partly because their relaxed cells are denser than the measured ones."}, "notes": ["The onsets rest on HSE06's gap, which is too narrow in such crystals, and leave out excitons, which lower a real edge and so take back much of that error, or reverse it. In our two tests, that gap lay 0.3 and 0.4 eV above the measured edge of absorption.", "Coordinates of k are in the reciprocal axes of the conventional cell.", "The remaining notes are on the crystal's structure and ground state.", "With spin–orbit coupling a gap in r²SCAN+rVV10 is usually too narrow, so it needn't be nearer the real one than the gap without."], "caution": "Some of these results are doubtful; see the notes after them.", "values": {"refractive_index_at_long_wavelengths": 1.95, "electronic_permittivity": 3.78, "refractive_index_at_589_nm": 2.07, "refractive_index_at_589_nm_by_polarisation": {"at 6° from a": 1.73, "nearly perpendicular to the ab plane": 2.22, "along b": 2.22}, "birefringence_at_long_wavelengths": 0.432, "birefringence_at_589_nm": 0.487, "abbe_number": null, "onset_of_direct_absorption_at_1_per_μm_eV": 2.05, "onset_above_band_gap_eV": 0.04, "onset_of_direct_absorption_at_10_per_μm_eV": 4.22, "direct_absorption_at_589_nm_per_μm": 1.1, "efficiency_of_an_ideal_solar_cell_0.5_μm_thick_by_direct_absorption_percent": 15.1}, "structure": {"cell": {"a": 10.11, "b": 11.696, "c": 6.72, "beta": 129.63}, "sites": [["N", "4i", 0.2853, 0, 0.8401], ["H", "4i", 0.2193, 0, 0.6436], ["H", "8j", 0.0542, 0.315, 0.6833], ["H", "8j", 0.208, 0.3236, 0.1532], ["Pt", "2a", 0, 0, 0], ["C", "4i", 0.4557, 0, 0.3607], ["C", "8j", 0.0879, 0.3975, 0.7759], ["C", "8j", 0.1739, 0.3996, 0.0373], ["Cl", "8j", 0.1131, 0.1394, 0.3129]], "relaxed_in": "r²SCAN+rVV10", "starting_structure": "a measured one from the Crystallography Open Database"}, "ground_state": {"method": "r²SCAN+rVV10", "program": "dft", "energy_above_hull_meV_per_atom": 188, "magnetic_order": "none"}, "notes_on_the_results": {"notes": ["Every transition is moved up by 1.01 eV, which makes the least direct gap 2.02 eV, as in HSE06. That is also its band gap, to within 0.02 eV.", "The transition across r²SCAN+rVV10's least direct gap, at a point near k = (0.38, 0.02, −0.51), is forbidden or nearly so: its Kane energy 2|p|²/m is under 0.01 eV. No transition at that point up to 3.0 eV higher has a mean Kane energy of 1 eV.", "Some polarisation reaches 1 per μm at 2.02 eV, and at 2.35 eV all of them do, a spread of 0.33 eV. The first polarisation lies at 28° from c and the last at 21° from c, 49° apart. In between, the strongest absorption falls back to 1.4 per μm, at 2.23 eV.", "Up to 9 eV, the mean ε₂, smoothed by 0.1 eV, has 5 peaks, of which the lowest in energy and the most prominent are 0.83 at 2.5 eV, 3.1 at 4.8 eV, 3.2 at 5.8 eV and 4.4 at 6.9 eV.", "Light of 589 nm lies above the direct gap, so the index there is the real part of a complex one, which we haven't tested and which can change fast with the wavelength. The mean index doesn't rise from 656 nm to 486, where it is 2.04 and 1.98, so it has no Abbe number.", "Sunlight (AM1.5G) offers 14.3 mA/cm² above the band gap of 2.01 eV, of which a film 500 nm thick on a mirror, with no reflection at its front, absorbs 9.7. With only the radiative loss of a perfect absorber with that gap, a film's efficiency would be 15.1%. That is as uncertain as the absorption near the edge.", "The shift exceeds the gap that it corrects, so the strength of the absorption near the edge is uncertain. If p, d or f levels of Pt form a band edge, spin–orbit coupling mixes them, which can brighten a weak or forbidden transition, though not one that parity forbids, and can shrink the spread between polarisations.", "Spin–orbit coupling, which is left out, narrows the least direct gap by 0.27 eV, and may move the onsets by as much. The absorption at 589 nm could then be much stronger.", "The remaining notes are on the crystal's structure and ground state.", "In our tests on crystals of molecules, so narrow a gap in r²SCAN+rVV10 was typically 25 to 40% narrower than HSE06's."]}, "run_times": {"this_property": ["HSE06 single point with band energies (27 atoms, 48 k-points, bands at 7 k-points): 26 s on 16 vCPUs (AMD EPYC).", "r²SCAN+rVV10 single point with independent-particle optics (27 atoms, 60 k-points, 30-point k-mesh for the optics, 129 bands, k·p interpolation between the k-points): 29 s on 16 vCPUs (AMD EPYC).", "r²SCAN+rVV10 single point with independent-particle optics (27 atoms, 60 k-points, 1 k-point for the optics, 39 empty bands): 15 s on 16 vCPUs (AMD EPYC).", "Together these used 19 vCPU-minutes."]}}